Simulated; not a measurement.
{"formula": "BiAsN", "space_group": "Cm", "property": "refractive index and optical absorption", "method": {"name": "r²SCAN with spin–orbit coupling, by independent particles, with the shift that would give HSE06's gap without the coupling, and without excitons, local fields or phonons", "program": "dft", "known_error": "In our tests it missed 15 measured gaps of compounds of Tl, Pb or Bi by 0.4 eV on average, mostly too low, and eight refractive indices were 4% too high."}, "notes": ["Each transition is smeared by 0.1 eV, which limits how well an onset is placed.", "The remaining notes are on the crystal's structure and ground state.", "The ground state's two gaps alone don't show whether spin–orbit coupling has inverted the bands.", "Without spin–orbit coupling, the gap in r²SCAN+rVV10 of a compound of Pb, Bi or Po can be far wider than the real one, as it is in PbTe and Bi₂Te₃."], "caution": "Some of these results are doubtful; see the notes after them.", "structure": {"cell": {"a": 6.876, "b": 3.976, "c": 13.144, "beta": 103.86}, "sites": [["Bi", "2a", 0, 0, 0], ["Bi", "2a", 0.1296, 0, 0.5558], ["As", "2a", 0.2786, 0, 0.8801], ["As", "2a", 0.5181, 0, 0.676], ["N", "2a", 0.4049, 0, 0.3014], ["N", "2a", 0.5116, 0, 0.2515]], "relaxed_in": "r²SCAN+rVV10", "starting_structure": "a calculated one from the Alexandria database"}, "values": {"refractive_index_at_long_wavelengths": 3.55, "electronic_permittivity": 12.6, "refractive_index_at_589_nm": 3.9, "refractive_index_at_589_nm_by_polarisation": {"perpendicular to the ab plane": 3.04, "along b": 4.25, "along a": 4.28}, "birefringence_at_long_wavelengths": 1.019, "birefringence_at_589_nm": 1.237, "abbe_number": null, "onset_of_direct_absorption_at_1_per_μm_eV": 0.73, "onset_above_band_gap_eV": 0.19, "onset_of_direct_absorption_at_10_per_μm_eV": 1.37, "direct_absorption_at_589_nm_per_μm": 19, "efficiency_of_an_ideal_solar_cell_0.5_μm_thick_by_direct_absorption_percent": 14.5}, "ground_state": {"method": "r²SCAN+rVV10", "program": "dft", "energy_above_hull_meV_per_atom": 101, "magnetic_order": "none"}, "notes_on_the_results": {"notes": ["Every transition is moved up by 0.22 eV, which without the coupling would make the least direct gap 1.09 eV, as in HSE06. The coupling narrows r²SCAN's least direct gap by 0.37 eV, to 0.51 eV, which the shift makes 0.73 eV. It narrows r²SCAN's band gap by 0.07 eV, and the same change turns the 0.61 eV in HSE06 into 0.54 eV.", "The absorption at 589 nm is rough: near that height above the edge, a sum on this k-mesh without the coupling is up to 20% off the converged absorption. The absorption that is given below without the coupling is the converged one.", "Some polarisation reaches 1 per μm at 0.73 eV, and at 1.17 eV all of them do, a spread of 0.45 eV. The first polarisation lies along a and the last perpendicular to the ab plane, 90° apart.", "Up to 8 eV, the mean ε₂, smoothed by 0.1 eV, has a peak of 16 at 2.7 eV.", "Light of 589 nm lies above the direct gap, so the index there is the real part of a complex one, which we haven't tested and which can change fast with the wavelength. The mean index rises by 0.5121 from 656 to 486 nm, for an Abbe number of 5.7, which doesn't count, since the crystal absorbs at or near those wavelengths.", "Sunlight (AM1.5G) offers 65.5 mA/cm² above the band gap of 0.54 eV, of which a film 500 nm thick on a mirror, with no reflection at its front, absorbs 57.9 by direct transitions. With only the radiative loss of a perfect absorber with that gap, a film's efficiency would be 14.5%.", "Without the coupling, by the same functional and shift, absorption would reach 1 per μm at 1.34 eV, which is 0.73 eV above its band gap of 0.61 eV; the spread between polarisations would be 0.26 eV; at 589 nm the absorption would be 18 per μm and the index 3.74; a film's efficiency would be 11.6%.", "Local fields would lower the index and the absorption most for light polarised perpendicular to its layers. In our tests on four layered semiconductors, that index less the one within the layers was 0.2 to 0.6 too high, so a large birefringence may be half the real one, and a small one many times too small or of the wrong sign. The coupling could be strong enough here to have inverted the bands, which this crystal's symmetry wouldn't show. If it has, this isn't an ordinary insulator's spectrum.", "The onsets share the error of HSE06's gap. In our tests on 27 semiconductors to which it gave under 1 eV, HSE06 missed the measured gap by 0.2 eV on average.", "The remaining notes are on the crystal's structure and ground state.", "The crystal's relaxation moved far from the starting structure."]}, "run_times": {"this_property": ["r²SCAN single point, 2 runs (6 atoms): 8 s (64 k-points) and 15 s (240 k-points) on 4 vCPUs (AMD EPYC).", "r²SCAN single point with band energies (6 atoms, 128 k-points, bands at 221 k-points): 10 s on 16 vCPUs (AMD EPYC).", "r²SCAN single point with band energies, 2 runs (6 atoms, 128 k-points): 12 s (bands at 15 k-points) and 15 s (bands at 54 k-points) on 4 vCPUs (AMD EPYC).", "HSE06 single point with band energies (6 atoms, 98 k-points, bands at 9 k-points): 22 s on 16 vCPUs (AMD EPYC).", "r²SCAN+SOC single point with band energies (6 atoms, 98 k-points, with a search for the band edges over many further k-points): 16 s on 16 vCPUs (AMD EPYC).", "r²SCAN+SOC ground state and band symmetries (6 atoms, 8×8×8 k-mesh): 49 s on 16 vCPUs (AMD EPYC).", "r²SCAN+SOC single point with independent-particle optics (6 atoms, 363 k-points, 2,904-point k-mesh for the optics, 134 bands): 4.5 min on 16 vCPUs (AMD EPYC).", "r²SCAN single point with independent-particle optics (6 atoms, 363 k-points, 2,904-point k-mesh for the optics, 67 bands): 50 s on 16 vCPUs (AMD EPYC).", "r²SCAN single point with independent-particle optics (6 atoms, 189 k-points, 67 bands, k·p interpolation between the k-points): 51 s on 4 vCPUs (AMD EPYC).", "Together these used 2.0 vCPU-hours."]}}